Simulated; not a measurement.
{"formula": "Ba2SiO4", "space_group": "Pnma", "property": "vacancy", "of": {"defect": "Ba vacancy", "site": ["Ba", "4c", 0.3389, 0.25, 0.9155], "charge": 0}, "method": {"name": "r²SCAN supercell, relaxed in a fixed cell", "program": "dft", "known_error": "In 25 pure metals the vacancy's energy was 0.3 eV from the measured one on average and up to 1.1 eV off, and five vacancies other than O's in compounds with a gap were 0.2 to 1.1 eV too low; no alloy or metallic compound was checked, and of magnetic compounds only two oxides, whose O vacancies were 0.3 and 0.9 eV too high."}, "notes": ["It is in a supercell of 112 atoms that repeats every 12.7 Å.", "In the compound the chemical potential of Ba is at most its element's, and wherever it is lower, the vacancy costs less by as much.", "Only the neutral defect was calculated, though in a crystal with a gap a charged one may cost less.", "An element's sites are numbered in the order in which the structure lists them.", "The remaining notes are on the crystal's structure and ground state.", "The gap in r²SCAN is typically 20 to 30% too narrow, by our tests."], "caution": "Some of these results are doubtful; see the notes after them.", "structure": {"cell": {"a": 7.521, "b": 5.802, "c": 10.257}, "sites": [["Ba", "4c", 0.0086, 0.25, 0.1943], ["Ba", "4c", 0.3389, 0.25, 0.9155], ["Si", "4c", 0.272, 0.25, 0.5794], ["O", "4c", 0.1941, 0.25, 0.4291], ["O", "4c", 0.4885, 0.25, 0.584], ["O", "8d", 0.1929, 0.0189, 0.6498]], "relaxed_in": "r²SCAN", "starting_structure": "a calculated one from the Materials Project"}, "values": {"formation_energy_with_its_atom_put_in_its_element_eV": 9.28, "the_same_with_no_atom_moved_eV": 10.36, "element_as": "bcc Ba (space group Im-3m)", "change_of_net_moment_muB": 2.0}, "ground_state": {"method": "r²SCAN", "program": "dft", "energy_above_hull_meV_per_atom": 0, "magnetic_order": "none"}, "notes_on_the_results": {"notes": ["Of the sites that DFT relaxed, the cheapest is Ba2.", "Relaxing moves the nearest atoms: 8 O by 0.06 to 0.27 Å outwards.", "The crystal's gap in r²SCAN is 5.40 eV, and the vacancy leaves 2.0 holes in the valence band or near it. Electrons or holes crowd the band of so small a cell, and an estimate of that, 0.02 eV, has been taken off the energy.", "Many real oxides, nitrides and halides trap a hole on one or two anions beside a cation's vacancy, and a functional without exact exchange tends to spread it. So such a vacancy's empty levels may lie much deeper in the gap, and nothing here shows that it is a shallow acceptor.", "A learned potential (PET-OMat) gave DFT its first guesses, and found no other low minimum by pushing the atoms around this vacancy. Eight further starting structures for DFT had a new bond between two of the vacancy's anions. Those gave no clearly lower form. Also relaxed: Ba1 from its first guess, 0.72 eV higher (its largest move is Ba's 0.34 Å); Ba2 from a starting structure with bonded anions, 1.44 eV higher (its largest move is O's 0.70 Å and its shortest new contact is O–O at 1.57 Å); Ba2 from a starting structure with bonded anions, 1.51 eV higher (its largest move is O's 0.70 Å and its shortest new contact is O–O at 1.56 Å); Ba2 from a starting structure with bonded anions, 1.66 eV higher; Ba1 from a starting structure with bonded anions, 1.77 eV higher; Ba1 from a starting structure with bonded anions, 2.01 eV higher."]}, "run_times": {"this_property": ["The learned potential PET-OMat, relaxations of a supercell with a vacancy (111 atoms, 2 defect positions): 2.7 min on 16 vCPUs (AMD EPYC).", "r²SCAN relaxation in a fixed cell, 18 runs (4 k-points): from 45 s (111 atoms, 4 steps) to 2.2 min (111 atoms, spin-polarised, 6 steps) on 16 vCPUs (AMD EPYC), summing to 28 min.", "r²SCAN single point, 37 runs (111 atoms, spin-polarised): from 46 s (4 k-points) to 3.3 min (16 k-points) on 16 vCPUs (AMD EPYC), summing to 47 min.", "r²SCAN single point, 2 runs (28 atoms): 15 s (16 k-points) and 29 s (64 k-points) on 4 vCPUs (AMD EPYC).", "Together these used 21 vCPU-hours.", "Its runs, timed or not, include those on the perfect crystal, but not any shared ones behind its element's energy."]}}